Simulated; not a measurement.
{"reaction": "[Ir(OH)₃(H₂O)₃]⁺ + H⁺ + e⁻ ⇌ [Ir(OH)₂(H₂O)₄]⁺", "what": "Reduction of Ir(IV) with only water's ligands, at a net charge of +1, to Ir(III), with a proton for each electron", "about": "An equilibrium in water at 25 °C and infinite dilution, of the sort that decides what wet etches, cleans and polishes dissolve and keep in solution. A complex here has one central atom, and is given in its lowest form found, with whatever number of bound waters that has. Ions and ligands are crossed to fill series, so many of these species would really precipitate, polymerise or react further, or form too slowly to be seen, and none of that is considered.", "series": ["Reduction of M(IV) with only water's ligands, at a net charge of +1, to M(III), with a proton for each electron", "Reduction of Ir(IV) with only water's ligands, at a net charge of q, to Ir(III), with a proton for each electron"], "method": {"solvent": "There are two models of the water, both inside a continuum. The fuller one gives each solute 12 explicit outer waters, beyond any that are bound to its centre. The other has no outer waters. The continuum has no hydrogen bonds, and hydrates small or highly charged ions too weakly, so without outer waters a reaction that neutralises charge is often too favourable by many powers of ten.", "structures": "The learned potential OrbMol-v2, with a cheap continuum and corrections from DFT, searched the number of bound waters, the donors, the protons' places, the shape and the conformation. The lowest forms were then relaxed in B3LYP-D4 by PySCF, in C-PCM water with SMD's radii, with def2-SVP on H to F, def2-TZVP on heavier atoms (less the main groups' f functions), and diffuse functions on N, chalcogens and halogens. They were ranked by their free energy in ωB97M-V, the main method, less 8 kJ/mol for each bound water, which is our estimate of its gain from outer waters. The lowest was given outer waters, as were any close second and any likely form with one or two more bound waters, which may last only among outer ones. The lowest of those was then taken, by that method and the potential's vibrations, or by DFT's own where those were in doubt. It's used in every method. The model with no outer waters uses the form from which that cluster was begun, which needn't be its own lowest. Except under its clusters, a species is described below as it is with no outer waters.", "outer_waters": "The learned potential searched about 250 arrangements of the outer waters on that form, and B3LYP-D4 relaxed the whole of the likeliest cluster in which the solute keeps its protons and ligands. Its vibrations are from one-sided differences of DFT's forces, less the potential's estimate of their anharmonic error. A solute X has the chemical potential of X(H₂O)₁₂, less that of (H₂O)₁₂ at a twelfth of the liquid's concentration. One minimum so stands for the liquid's many arrangements. Bound waters may come off as it relaxes, which leaves more than 12 outer ones, and those further ones are subtracted at water's own chemical potential. The solute's conformation isn't searched again among the waters, so it may keep an inner hydrogen bond that they would really open. A free ligand, or an ion with only water's ligands, usually has the mean of two or three independent searches. Any CCSD(T) value with outer waters is ωB97M-V's, plus what CCSD(T) changes in the reaction without them, in which each proton is for this counted as H₃O⁺ less H₂O. There is none if a species has another form among the waters.", "free_energies": "All methods share the terms for nuclear motion: a rigid rotor with B3LYP-D4's unscaled harmonic vibrations, from differences of its forces, with Grimme's free-rotor entropy for modes under about 100 cm⁻¹. Small imaginary wavenumbers, which waters' nearly free turns often give, count as real. The terms include the spin's multiplicity and the symmetry number, which for a complex and its clusters is that of its donors on the nearest ideal polyhedron, halved if it's chiral and its ligand isn't. A linear complex has the whole molecule's, if that is larger. Other forms, conformers and orbital degeneracy aren't counted. Solutes are at 1 mol/L, and water is the pure liquid.", "energies": "Final energies are single points by PySCF, in the def2-TZVPD basis with density fitting, in SMD's continuum of water at 25 °C, with SMD18's radii for Br and I and at least 2 Å for each metal. Elements past Kr have def2's scalar-relativistic core potentials, and there is no other relativity, no spin–orbit coupling and no counterpoise correction. The second continuum is C-PCM, with 1.2 times the van der Waals radii (1.32 Å for H, and at least 2.4 Å for metals) and no surface tensions. The values in a vacuum are on the same structures. There most ions with two or more negative charges don't bind their last electrons, which only the basis holds in. Open shells are unrestricted. Several fillings of the centre's open shell were tried where its levels lie close.", "water": "With outer waters, a water molecule's chemical potential is the step from (H₂O)₁₂ to (H₂O)₁₃, by the means of about 16 searches of each. Without them, it's that of one molecule in the continuum, at 55.34 mol/L.", "electrons": "The electron is at the standard hydrogen electrode, with H₂ gas at 1 bar calculated in the same method.", "properties": "Charges, spins and Wiberg's bond orders are of ωB97M-V's orbitals in SMD, in intrinsic atomic orbitals that are built on the free atoms' Hartree–Fock orbitals. The frontier levels are that calculation's too, where the lowest empty one is often a diffuse state, and the dipole is about the centre of mass.", "tests": "Of 464 species that were searched again with twice the starts, 13 came out over 14 kJ/mol lower with outer waters, which is 2.5 powers of ten in a constant, and 13 as much higher. The largest fall was 25 kJ/mol. Of 925 searches of outer waters on ions that had several, 1 ended over 25 kJ/mol above their middle one, or the lower of two. Such a stray is left out, but wouldn't be noticed in a complex with a ligand, which nearly always has only one. In 189 reactions with no outer waters, ωB97M-V/def2-QZVPPD was 2.9 kJ/mol from the main method on average (4.2% of their free energies' mean size). In 189 reactions with no outer waters, ωB97M-V by Psi4 was 0.9 kJ/mol from the main method on average (1.3% of their free energies' mean size).", "runs": "The runs below include those on rival forms, whose warnings needn't apply to the forms that are used."}, "results": [{"model": "with 12 outer waters", "equation": "[Ir(OH)₃(H₂O)₃]⁺ + H⁺ + e⁻ ⇌ [Ir(OH)₂(H₂O)₄]⁺", "known_error": "Against 76 potentials that were measured, or follow from measured constants, ωB97M-V's values with 12 outer waters were 0.20 V off on average (34% of their mean size), with a mean error of +0.12. The other methods' average misses were: PBE0-D3(BJ) 0.19, r²SCAN-D4 0.31, CCSD(T) 0.08 (on 12). Between like-charged cases that differ only in the ion or the ligand, the 104 changes were off by 35% of their measured mean size, and 96% of the 83 of 0.2 V or more had the right sign. Within one oxidation state, the 46 changes were off by 14% of their measured mean size, and 100% of the 35 of 0.2 V or more had the right sign. The check of ωB97M-V, whose marks were 0.3 V, 50% and 85%, was passed. For the 6 with this case's charges, the mean error was +0.16, with a standard deviation of 0.28. For the 47 with only water's ligands, the mean error was +0.14, with a standard deviation of 0.27. Too few have this ion to give an error for those.", "scatter": "Independent searches of one solute's outer waters scatter by about 6 kJ/mol, which here is a standard deviation of about 0.05 in the value.", "standard potential against the hydrogen electrode, in V": {"ωB97M-V": 1.14, "PBE0-D3(BJ)": 0.94, "r²SCAN-D4": 0.56}, "agreement": "The 3 methods agree in sign, and span 0.58, or 51% of ωB97M-V's value. They share the structures and the model of the water, whose errors aren't in that spread."}, {"model": "with no outer waters", "equation": "[Ir(OH)₃(H₂O)₃]⁺ + H⁺ + e⁻ ⇌ [Ir(OH)₂(H₂O)₄]⁺", "known_error": "Against 76 potentials that were measured, or follow from measured constants, ωB97M-V's values with no outer waters were 0.47 V off on average (83% of their mean size), with a mean error of +0.43. The other methods' average misses were: PBE0-D3(BJ) 0.36, r²SCAN-D4 0.27, LC-ωPBE-D3(BJ) 0.44, CCSD(T) 0.29 (on 12). Between like-charged cases that differ only in the ion or the ligand, the 104 changes were off by 29% of their measured mean size, and 99% of the 83 of 0.2 V or more had the right sign. Within one oxidation state, the 46 changes were off by 18% of their measured mean size, and 100% of the 35 of 0.2 V or more had the right sign. The check of ωB97M-V, whose marks were 0.3 V, 50% and 85%, was missed. For the 6 with this case's charges, the mean error was +0.26, with a standard deviation of 0.21. For the 47 with only water's ligands, the mean error was +0.43, with a standard deviation of 0.37. Too few have this ion to give an error for those.", "standard potential against the hydrogen electrode, in V": {"ωB97M-V": 1.09, "PBE0-D3(BJ)": 0.81, "r²SCAN-D4": 0.45, "LC-ωPBE-D3(BJ)": 0.96}, "agreement": "The 4 methods agree in sign, and span 0.64, or 59% of ωB97M-V's value. They share the structures and the model of the water, whose errors aren't in that spread.", "in_another_continuum": {"ωB97M-V in C-PCM": 1.15}}], "change_per_unit_of_pH_V": -0.059, "free_energy's_parts_kJ_per_mol, with H₂ as the reductant": {"ωB97M-V energy in a vacuum": -160.6, "ωB97M-V SMD solvation": 32.3, "B3LYP-D4 nuclear motion, with spin and symmetry": 23.3, "total with no outer waters": -105.0, "ωB97M-V change to the model with outer waters": -5.1, "total with 12 outer waters": -110.1}, "species": [{"species": "[Ir(OH)₃(H₂O)₃]⁺", "spin": "doublet", "spins_tried": ["doublet"], "ωB97M-V_⟨S²⟩": 0.753, "coordination_number": 6, "shape": "octahedral", "opposite_each_other": ["H₂O and H₂O", "H₂O and OH", "OH and OH"], "bonds_to_the_centre": [{"donor": "OH", "B3LYP-D4_lengths_Å": [1.926, 1.965, 1.965], "ωB97M-V_bond_orders": [0.75, 0.62, 0.62]}, {"donor": "H₂O", "B3LYP-D4_lengths_Å": [2.059, 2.059, 2.141], "ωB97M-V_bond_orders": [0.38, 0.39, 0.28]}], "ωB97M-V_charges_e": {"Ir": 1.69, "OH, on average": -0.47, "H₂O, on average": 0.24}, "ωB97M-V_spin_on_the_centre": 0.68, "most_positive_proton": {"on": "O", "ωB97M-V_charge_e": 0.456, "B3LYP-D4_bond_length_Å": 0.976}, "ωB97M-V_levels_eV": {"highest filled": -9.406, "lowest empty": -1.426}, "ωB97M-V_dipole_D": 7.42, "ωB97M-V_SMD_solvation_energy_kJ_per_mol": -395.5, "B3LYP-D4_zero_point_energy_kJ_per_mol": 312.7, "symmetry_number": 2, "searched": {"relaxations by the learned potential": 396, "constitutions ranked by DFT": 12, "forms that DFT began to relax": 14}, "B3LYP-D4_harmonic_wavenumbers_cm⁻¹": "60 130 145 164 180 184 192 209 221 225 238 263 323 351 397 446 472 500 555 586 609 644 668 679 757 844 869 954 1036 1039 1577 1594 1595 3678 3686 3697 3736 3745 3749 3754 3755 3769", "B3LYP-D4_atoms_Å": "Ir 0.000 0.000 0.000; O -0.908 -1.742 -0.030; O -1.666 1.003 0.678; O 0.489 -0.492 2.026; O 1.676 -0.941 -0.738; O 1.101 1.604 0.278; O -0.537 0.492 -1.783; H -2.274 1.242 -0.047; H 0.113 0.150 -2.421; H 2.506 -0.627 -0.333; H 0.990 -1.324 2.105; H -1.834 -1.658 0.251; H 0.554 2.336 0.608; H -2.197 0.495 1.321; H 1.053 0.196 2.424; H 1.658 -1.909 -0.614", "its_clusters_with_outer_waters": [{"hydrogen_bonds_given_to_the_outer_waters": 7, "hydrogen_bonds_taken_from_them": 5, "ωB97M-V_charge_on_them_e": 0.31, "B3LYP-D4_bonds_to_the_centre_Å": {"OH": [1.95, 1.964, 1.99], "H₂O": [2.054, 2.067, 2.079]}, "ωB97M-V_chemical_potential_less_that_with_no_outer_waters_kJ_per_mol": -61.6}, {"hydrogen_bonds_given_to_the_outer_waters": 8, "hydrogen_bonds_taken_from_them": 5, "ωB97M-V_charge_on_them_e": 0.33, "B3LYP-D4_bonds_to_the_centre_Å": {"OH": [1.952, 1.97, 1.977], "H₂O": [2.049, 2.062, 2.078]}, "ωB97M-V_chemical_potential_less_that_with_no_outer_waters_kJ_per_mol": -62.6}, {"hydrogen_bonds_given_to_the_outer_waters": 8, "hydrogen_bonds_taken_from_them": 4, "ωB97M-V_charge_on_them_e": 0.39, "B3LYP-D4_bonds_to_the_centre_Å": {"OH": [1.96, 1.961, 1.972], "H₂O": [2.051, 2.064, 2.11]}, "ωB97M-V_chemical_potential_less_that_with_no_outer_waters_kJ_per_mol": -46.6}], "the_first_cluster's_B3LYP-D4_atoms_Å": "Ir 0.000 0.000 0.000; O -0.433 -1.942 -0.030; O -1.874 0.480 0.691; O 0.523 -0.203 2.001; O 1.880 -0.504 -0.695; O 0.590 1.867 0.153; O -0.587 0.237 -1.844; H -2.202 1.384 0.376; H 0.089 -0.103 -2.478; H 2.656 0.017 -0.323; H 0.212 -1.059 2.426; H -1.307 -2.135 0.344; H -0.106 2.437 0.516; H -2.571 -0.199 0.423; H 1.516 -0.174 2.193; H 2.078 -1.461 -0.508; O 2.686 -3.029 2.659; H 2.543 -3.197 1.696; H 3.237 -3.757 2.985; O -3.556 -1.385 -0.045; H -3.379 -1.399 -1.025; H -4.499 -1.184 0.054; O 0.047 -2.472 3.268; H -0.518 -3.103 2.798; H 0.967 -2.810 3.147; O -2.735 -1.256 -2.612; H -2.014 -0.626 -2.358; H -2.237 -2.083 -2.763; O -2.616 2.857 -0.101; H -2.265 2.896 -1.031; H -3.575 2.976 -0.177; O 3.988 0.765 0.255; H 3.755 1.729 0.156; H 4.804 0.619 -0.247; O 2.918 3.188 -0.051; H 2.979 3.776 0.717; H 2.029 2.748 0.026; O 3.058 -0.274 2.638; H 3.134 -1.254 2.663; H 3.547 0.024 1.839; O -0.530 -3.078 -2.519; H -0.467 -2.727 -1.595; H -0.313 -4.020 -2.461; O 0.947 -1.111 -3.754; H 1.875 -1.180 -3.487; H 0.517 -1.922 -3.390; O 1.976 -3.083 0.039; H 2.112 -3.788 -0.612; H 0.998 -2.934 0.090; O -1.496 2.669 -2.551; H -0.738 3.263 -2.664; H -1.102 1.782 -2.334"}, {"species": "[Ir(OH)₂(H₂O)₄]⁺", "spin": "singlet", "spins_tried": ["singlet"], "coordination_number": 6, "shape": "octahedral", "opposite_each_other": ["H₂O and H₂O", "H₂O and OH", "H₂O and OH"], "bonds_to_the_centre": [{"donor": "OH", "B3LYP-D4_lengths_Å": [2.004, 2.004], "ωB97M-V_bond_orders": [0.56, 0.56]}, {"donor": "H₂O", "B3LYP-D4_lengths_Å": [2.071, 2.072, 2.139, 2.141], "ωB97M-V_bond_orders": [0.37, 0.37, 0.27, 0.27]}], "ωB97M-V_charges_e": {"Ir": 1.33, "H₂O, on average": 0.2, "OH, on average": -0.58}, "most_positive_proton": {"on": "O", "ωB97M-V_charge_e": 0.445, "B3LYP-D4_bond_length_Å": 0.975}, "ωB97M-V_levels_eV": {"highest filled": -8.791, "lowest empty": 0.497}, "ωB97M-V_dipole_D": 5.06, "ωB97M-V_SMD_solvation_energy_kJ_per_mol": -363.2, "B3LYP-D4_zero_point_energy_kJ_per_mol": 338.6, "symmetry_number": 2, "searched": {"relaxations by the learned potential": 264, "constitutions ranked by DFT": 6, "forms that DFT began to relax": 6}, "B3LYP-D4_harmonic_wavenumbers_cm⁻¹": "87 97 106 109 116 128 134 163 178 188 194 198 203 211 270 398 403 448 479 568 575 601 606 673 692 735 742 770 823 922 1057 1593 1594 1595 1599 3670 3674 3710 3712 3740 3741 3769 3775 3780 3784", "B3LYP-D4_atoms_Å": "Ir 0.000 0.000 0.000; O -0.313 -2.026 -0.612; O -1.961 0.066 0.409; O 0.349 1.911 0.491; O 0.315 -0.640 1.944; O 2.086 -0.128 -0.463; O -0.327 0.643 -1.942; H 0.844 -0.001 2.456; H -2.232 0.991 0.511; H 2.548 -0.845 0.006; H -1.260 -2.251 -0.634; H -1.249 0.486 -2.216; H -0.351 2.221 1.087; H -0.543 -0.695 2.406; H 0.091 -2.677 -0.013; H 2.554 0.688 -0.209; H -0.209 1.612 -1.984", "its_clusters_with_outer_waters": [{"hydrogen_bonds_given_to_the_outer_waters": 9, "hydrogen_bonds_taken_from_them": 5, "ωB97M-V_charge_on_them_e": 0.26, "B3LYP-D4_bonds_to_the_centre_Å": {"OH": [2.037, 2.041], "H₂O": [2.071, 2.077, 2.095, 2.108]}, "ωB97M-V_chemical_potential_less_that_with_no_outer_waters_kJ_per_mol": -64.1}, {"hydrogen_bonds_given_to_the_outer_waters": 9, "hydrogen_bonds_taken_from_them": 6, "ωB97M-V_charge_on_them_e": 0.22, "B3LYP-D4_bonds_to_the_centre_Å": {"OH": [2.04, 2.044], "H₂O": [2.069, 2.08, 2.103, 2.116]}, "ωB97M-V_chemical_potential_less_that_with_no_outer_waters_kJ_per_mol": -60.4}, {"hydrogen_bonds_given_to_the_outer_waters": 8, "hydrogen_bonds_taken_from_them": 7, "ωB97M-V_charge_on_them_e": 0.18, "B3LYP-D4_bonds_to_the_centre_Å": {"OH": [2.041, 2.043], "H₂O": [2.074, 2.076, 2.1, 2.112]}, "ωB97M-V_chemical_potential_less_that_with_no_outer_waters_kJ_per_mol": -61.5}], "the_first_cluster's_B3LYP-D4_atoms_Å": "Ir 0.000 0.000 0.000; O -0.239 -2.072 -0.205; O -1.992 0.321 0.279; O 0.251 2.022 0.111; O 0.302 -0.092 2.053; O 2.048 -0.342 -0.361; O -0.234 0.048 -2.057; H 0.026 0.782 2.480; H -2.098 1.270 0.451; H 2.498 -0.702 0.445; H -1.179 -2.371 -0.349; H -1.191 -0.018 -2.303; H 0.058 2.311 1.021; H -0.220 -0.806 2.518; H 0.140 -2.611 0.547; H 2.488 0.520 -0.584; H 0.149 0.861 -2.509; O 0.803 -3.425 1.848; H 0.147 -3.075 2.489; H 1.602 -2.878 1.997; O -2.909 -0.381 -2.046; H -3.630 0.145 -2.420; H -2.718 -0.009 -1.127; O -0.500 2.217 2.931; H -1.420 2.045 3.252; H -0.002 2.617 3.682; O 2.749 -1.356 2.037; H 3.536 -1.161 2.569; H 2.034 -0.772 2.369; O -2.744 -2.833 -0.792; H -2.984 -2.037 -1.321; H -3.323 -2.799 -0.015; O -1.091 -2.005 3.314; H -1.102 -1.901 4.278; H -1.981 -1.701 2.993; O 2.588 2.210 -1.007; H 1.739 2.317 -0.473; H 3.245 2.807 -0.620; O -1.149 3.419 -1.652; H -0.672 2.924 -0.920; H -1.076 4.356 -1.420; O -3.017 1.501 3.753; H -3.204 0.675 3.244; H -3.727 2.114 3.511; O -3.229 -0.811 2.259; H -2.776 -0.413 1.444; H -4.065 -1.196 1.959; O 0.927 3.342 5.011; H 1.380 4.156 4.741; H 1.639 2.760 5.322; O 0.799 2.212 -3.181; H 0.121 2.813 -2.789; H 1.575 2.320 -2.591"}], "run_times": ["a search by a learned potential (OrbMol-v2, with a cheap continuum), with single points by B3LYP-D4 in C-PCM water in PySCF, 3 runs (3 to 17 atoms): 18 to 136 s each on 8 vCPUs (AMD EPYC, Intel Xeon).", "relaxation of the likeliest forms by B3LYP-D4 in C-PCM water, in PySCF, 5 runs (16 to 17 atoms): 146 to 652 s each on 8 vCPUs (AMD EPYC).", "a search by a learned potential (OrbMol-v2, with a cheap continuum), with single points and forces by B3LYP-D4 in C-PCM water in PySCF, 3 runs (16 to 17 atoms): 154 to 254 s each on 8 vCPUs (AMD EPYC, Intel Xeon).", "relaxation of the likeliest forms by B3LYP-D4 in C-PCM water, in PySCF (3 atoms): 17 s on 4 vCPUs (AMD EPYC).", "vibrations by B3LYP-D4 in C-PCM water, in PySCF, 2 runs (2 to 3 atoms): 5 to 7 s each on 4 vCPUs (AMD EPYC).", "def2-TZVPD single points in PySCF, in four functionals in SMD water, and in ωB97M-V also in C-PCM and a vacuum, 12 runs (2 to 17 atoms): 5 to 588 s each on 4 vCPUs (AMD EPYC, Intel Xeon).", "vibrations by B3LYP-D4 in C-PCM water, in PySCF, 4 runs (16 to 17 atoms): 169 to 263 s each on 16 vCPUs (AMD EPYC).", "a search of outer waters by a learned potential (OrbMol-v2, with a cheap continuum), 6 runs (52 to 53 atoms): 427 to 1,375 s each on 32 vCPUs (AMD EPYC, Intel Xeon).", "relaxation with outer waters by B3LYP-D4 in C-PCM water, in PySCF, 6 runs (52 to 53 atoms): 523 to 1,831 s each on 16 vCPUs (AMD EPYC, Intel Xeon).", "vibrations with outer waters by B3LYP-D4 in C-PCM water, in PySCF, 15 runs (52 to 53 atoms): 1,312 to 1,976 s each on 32 vCPUs (AMD EPYC, Intel Xeon).", "def2-TZVPD single points in PySCF, in three functionals in SMD water, 6 runs (52 to 53 atoms): 960 to 1,709 s each on 16 vCPUs (AMD EPYC, Intel Xeon).", "relaxation by B3LYP-D4 in C-PCM water, in PySCF (2 atoms): 17 s on 4 vCPUs (AMD EPYC)."]}